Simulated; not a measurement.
{"formula": "Mn6Si2B", "space_group": "P-62m", "property": "magnetic ground state among collinear orders", "method": {"name": "r²SCAN", "program": "dft", "known_error": "On metals of V to Ni other than oxides and halides in our tests, it told rightly whether a magnet has a net moment or is an antiferromagnet in 82 of 96, made strong magnets' net moments 14% too large on average, and gave moments to 13 of 22 that have no magnetic order. Its competing phases and elements may have used one too. Put on one zero, their energies agreed within 0.13 meV per atom in nine of ten, but about one magnetic run in fifty ended in another state."}, "notes": ["The moments are spins alone, and a site's is that within a sphere whose radius is about 0.4 of its atom's shortest bond.", "A label such as Mn1 counts that element's sites, in the structure's order.", "The polarisation is averaged over about 0.1 eV.", "Moments that are too large can reverse the polarisation's sign, as they do in iron.", "In our tests r²SCAN made most magnetic metals' net moments too large, a few by over half. A weak moment can be several times too large, and even a large one may not be real.", "r²SCAN's large moments on Mn made several metals' volumes over 5% too large in our tests."], "caution": "Some of these results are doubtful; see the notes after them.", "values": {"magnetic_order": "ferromagnetic", "kind_of_order_is_decided_in_this_method": true, "net_moment_μB_per_formula_unit": 17.68, "magnetisation_T": 1.91, "site_moments_μB": {"Mn1": 2.89, "Mn2": 3.04, "Si": -0.18, "B": -0.28}, "spin_polarisation_at_fermi_level_percent": 0, "list_of_orders": [{"order": "parallel spins", "energy_meV_per_magnetic_atom": 0}, {"order": "spins opposed in none of the Mn1–Mn1 pairs at 2.66 Å, half of the Mn1–Mn2 pairs at 2.69 Å and half at 2.77 Å", "energy_meV_per_magnetic_atom": 45}, {"order": "spins opposed in none of the Mn1–Mn1 pairs at 2.66 Å, none of the Mn1–Mn2 pairs at 2.69 Å and 2/3 at 2.77 Å", "energy_meV_per_magnetic_atom": 63}]}, "structure": {"cell": {"a": 6.371, "c": 3.061}, "sites": [["Mn", "3f", 0.2411, 0, 0], ["Mn", "3g", 0.6031, 0, 0.5], ["Si", "2c", "1/3", "2/3", 0], ["B", "1b", 0, 0, 0.5]], "relaxed_in": "r²SCAN", "starting_structure": "a calculated one from the Alexandria database"}, "ground_state": {"method": "r²SCAN", "program": "dft", "energy_above_hull_meV_per_atom": 38}, "notes_on_the_results": {"notes": ["By their coarse meshes of k-points, the list's energies can be several meV off.", "This is the lowest state found from nine collinear starts. The list's distances and energies, per Mn, are from rougher runs with fewer k-points, on the structure relaxed from parallel spins. With the two compared states relaxed and with the full k-points, the best other state lies 31 meV per Mn higher. The list leaves out further states, from +88 up."]}}